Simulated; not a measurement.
{"molecule": "Sn(OH)(OiPr)", "what": "The cross section and rate for the ionisation of hydroxo(isopropoxo)tin by electrons, with its polarisability, in the gas", "formula": "C3H8O2Sn", "ligands": {"OH": "hydroxo", "OiPr": "isopropoxo"}, "about": "Each species is calculated as one molecule in vacuum, in its lowest form found. Molecules are chosen to fill series, and some have never been made.", "series": ["The ions of M(OH)(OiPr), in the gas", "The ions of Sn(OH)X, in the gas"], "method": {"structure": "The lowest form found of the neutral, a singlet, from starts that the learned potential OrbMol-v2 proposed. It was relaxed in ωB97X-D3(BJ), in PySCF.", "cross_section": "The binary-encounter-Bethe (BEB) model of Kim and Rudd (Phys. Rev. A 50, 3954), a formula with no fitted constant, on the binding and kinetic energies of Hartree–Fock orbitals from PySCF 2.15.1. Those are in def2-TZVP. The level with the largest share (81%) of the orbital that ωB97X-D3(BJ)'s ion lacks is moved to ωB97M-V's vertical ionisation energy, as is any that lies above that, and the others keep Hartree–Fock's energies, which are often too deep. The rates depend strongly on those levels, so they're rougher than the peak. It's the total over all the ions that a collision gives, but leaves out excitation followed by autoionisation. Orbitals of like energies are listed together. Atoms beyond Ne have that basis uncontracted, and SBKJC core potentials, after Huo and Kim (Chem. Phys. Lett. 319, 576). Ionisation from those cores is left out.", "on_G₀W₀'s_levels": "The same sum, on ωB97X-D3(BJ)'s orbitals in that basis, with their binding energies from PySCF's G₀W₀ (density-fitted, by analytic continuation), and with no level moved. Each estimates a band of the photoelectron spectrum, without spin–orbit coupling, though beyond about 20 eV a real band often breaks up into satellites. Levels that DFT puts deeper than 40 eV only keep DFT's energies, and are marked so. A level's make-up is Löwdin's, in the free atoms' orbitals.", "dipole_and_polarisability": "ωB97M-V without its VV10 term, in PySCF, with all electrons in x2c-TZVPPall and diffuse functions. The polarisability is the electronic part alone, from the dipole in small static fields."}, "checks_against_measurements": ["On 13 measured peak cross sections of main-group molecules (etchants, CO2 and halides of Si, Ga, Ge and Sn), BEB on Hartree–Fock's levels is off by a mean of 1.54 Å² (20.6%), and it misses the limits that were set beforehand (20% in values, 50% in their differences, and 85% of those with the right sign). Its mean signed error is -9.8%, and its largest is 3.71 Å². Its differences between related molecules are 38% off, and 10 of the 11 that are clearly not zero have the right sign. On those 13, BEB on G₀W₀'s levels is off by 22.7%, and misses the limits too. On 7 more (alcohols, oxides of nitrogen and C2H2), which are too few to judge, the two are off by 12.5% and 20.6%, or 16.1% and 19.5% with a rough value for SiMe4.", "The rates, and the cross sections away from the peak, aren't checked.", "On 240 measured photoelectron bands up to 20 eV, of 50 small closed-shell molecules with no metal (matched in order), G₀W₀ is off by a mean of 0.24 eV (1.6%) and at most 1.0 eV, which passes the limit of 3% that was set beforehand. On 58 measured first bands of closed shells, many with heavy atoms, G₀W₀ is off by a mean of 0.15 eV (1.3%) and at most 0.5 eV, which passes the limit of 3% that was set beforehand. Radicals' aren't checked.", "On 16 measured polarisabilities (of hydrides, halides, three metallocenes and OsO4), ωB97M-V is off by a mean of 0.31 Å³ (3.6%), which passes the limit of 6% that was set beforehand, as do its trends. It had no case like this one, so this counts as unchecked."], "vertical_ionisation_energy_eV": {"ωB97M-V": 9.41, "PBE0-D3(BJ)": 9.17, "r²SCAN-D4": 9.06, "B2GP-PLYP-D3(BJ)": 9.49, "CCSD(T)": 9.52}, "Hartree–Fock_orbitals_[binding_eV,kinetic_eV,electrons]": [[9.9, 26.0, 2, "moved to the ionisation energy"], [11.5, 53.2, 2], [12.1, 40.8, 2], [12.9, 53.8, 2], [13.4, 51.3, 2], [13.7, 33.9, 2], [14.3, 40.3, 2], [14.6, 27.1, 2], [14.9, 36.5, 2], [16.1, 34.4, 2], [16.5, 32.6, 2], [17.4, 43.2, 2], [18.6, 33.3, 2], [21.3, 38.8, 2], [25.3, 35.1, 2], [28.0, 40.5, 2], [34.6, 71.9, 2], [35.6, 67.0, 2], [305.7, 436.0, 6], [558.5, 794.5, 4]], "BEB_cross_section_Å²": {"10 eV": 0.101, "12 eV": 0.493, "15 eV": 1.72, "20 eV": 4.85, "30 eV": 9.57, "50 eV": 13.6, "70 eV": 14.6, "100 eV": 14.4, "200 eV": 11.6, "500 eV": 6.86, "1000 eV": 4.18}, "its_peak": {"eV": 78, "Å²": 14.7}, "BEB_rate_coefficient_for_Maxwellian_electrons_m³_per_s": {"kT = 2 eV": {"value": 3.1e-16, "with_the_methods'_highest_and_lowest_ionisation_energies": [2.9e-16, 3.6e-16]}, "kT = 3 eV": {"value": 2.6e-15, "with_the_methods'_highest_and_lowest_ionisation_energies": [2.5e-15, 2.8e-15]}, "kT = 5 eV": {"value": 1.7e-14, "with_the_methods'_highest_and_lowest_ionisation_energies": [1.7e-14, 1.8e-14]}, "kT = 10 eV": {"value": 9.5e-14, "with_the_methods'_highest_and_lowest_ionisation_energies": [9.5e-14, 9.8e-14]}}, "on_G₀W₀'s_levels": {"G₀W₀_levels_[binding_eV,kinetic_eV,electrons,make-up]": [[9.6, 36.2, 2, "42% O 2p, 28% Sn 5s"], [10.0, 57.2, 2, "73% O 2p"], [11.1, 44.2, 2, "49% O 2p"], [11.4, 52.6, 2, "84% O 2p"], [12.2, 49.8, 2, "55% O 2p"], [12.8, 33.7, 2, "57% C 2p, 32% H 1s"], [13.1, 39.7, 2, "42% C 2p, 33% O 2p"], [13.8, 27.6, 2, "59% C 2p, 37% H 1s"], [13.9, 35.7, 2, "33% C 2p, 25% H 1s"], [14.7, 33.1, 2, "61% C 2p"], [15.3, 33.2, 2, "56% C 2p, 21% H 1s"], [16.1, 41.7, 2, "50% O 2p"], [17.0, 31.9, 2, "38% O 2p, 27% C 2p"], [19.2, 40.0, 2, "27% H 1s, 27% C 2s"], [22.5, 35.9, 2, "48% C 2s, 33% H 1s"], [24.4, 42.2, 2, "50% C 2s, 22% H 1s"], [29.8, 69.3, 4, "68% O 2s"], [279.8, 435.5, 6, "99% C 1s", "DFT's"], [522.2, 793.9, 4, "100% O 1s", "DFT's"]], "BEB_cross_section_Å²": {"10 eV": 0.052, "12 eV": 0.63, "15 eV": 2.36, "20 eV": 6.04, "30 eV": 11.3, "50 eV": 15.6, "70 eV": 16.5, "100 eV": 16.2, "200 eV": 12.9, "500 eV": 7.61, "1000 eV": 4.62}, "its_peak": {"eV": 75, "Å²": 16.6}, "BEB_rate_coefficient_for_Maxwellian_electrons_m³_per_s": {"kT = 2 eV": 3.8e-16, "kT = 3 eV": 3.2e-15, "kT = 5 eV": 2.2e-14, "kT = 10 eV": 1.1e-13}, "agreement": "Its first level, at 9.60 eV, is 2% above ωB97M-V's vertical ionisation energy. Its peak is 13% above that on Hartree–Fock's levels, and its rate at kT = 3 eV is 26% above theirs."}, "in_ωB97M-V": {"dipole_moment_D": 2.27, "mean_polarisability_Å³": 13.2}, "atoms_in_ωB97X-D3(BJ)_Å": "Sn 0.000 0.000 0.000; O -1.733 0.666 0.648; H -2.469 0.393 0.083; C -0.537 -3.111 -2.476; C -0.075 -1.657 -2.497; C -0.236 -1.021 -3.874; O -0.826 -0.914 -1.547; H 0.026 -3.720 -3.201; H -1.608 -3.166 -2.727; H -0.398 -3.546 -1.474; H 1.005 -1.636 -2.232; H -1.299 -1.019 -4.163; H 0.335 -1.572 -4.638; H 0.116 0.022 -3.861", "run_times": ["ωB97X-D3(BJ) relaxations of a neutral species, with its vibrations, and its single points in four functionals and with spin–orbit coupling, and its ions at that structure, its Hartree–Fock orbitals and its dipole in small fields, in PySCF (14 atoms): 495 s on 8 vCPUs (Intel Xeon).", "ωB97X-D3(BJ) single points of a neutral and its cation, with the neutral's Hartree–Fock orbitals and G0W0 levels, in PySCF (14 atoms): 63 s on 4 vCPUs (Intel Xeon)."]}